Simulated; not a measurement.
{"material": "amorphous Ge₃₉Se₄₀Te₂₁", "nominal_atomic_percent": {"Ge": 39.0, "Se": 40.0, "Te": 21.0}, "how_its_cells_were_made": "A learned potential (a NEP) cooled 6 melts of about 100 atoms (starting temperature 1200 K) at 0.7 K/ps, under 0.3 GPa, and another, PET-MAD, annealed them. VASP, in r²SCAN+rVV10 without spin, then relaxed each glass's atoms and volume at 0 K. The melts were cooled under a load, which was chosen to bring six trial glasses near their measured densities. So fast a quench leaves more disorder than a real glass has, and the composition may really crystallise or unmix.", "cell": "Number 5 of 6. One cell's values scatter about the glass's.", "atoms_in_the_cell": {"Ge": 39, "Se": 40, "Te": 21}, "structure": {"method": "A learned potential's quench, last relaxed in r²SCAN+rVV10 by our DFT code.", "cubic_cell_side_angstrom": 14.389, "positions_angstrom": {"Ge": [[0.82, 11.8, 12.43], [3.3, 9.04, 2.95], [3.46, 1.95, 0.71], [0.31, 6.96, 12.82], [10.61, 9.88, 4.61], [9.45, 5.07, 3.39], [4.35, 11.47, 11.14], [6.79, 1.82, 13.91], [11.61, 5.26, 9.89], [10.61, 13.38, 4.52], [2.57, 6.31, 7.32], [4.8, 11.52, 4.06], [2.15, 13.53, 5.83], [13.68, 5.07, 6.14], [11.84, 13.75, 12.33], [13.38, 11.78, 6.16], [6.76, 1.7, 2.99], [6.5, 7.21, 12.3], [12.91, 3.74, 2.08], [5.91, 6.11, 6.74], [0.26, 7.78, 1.39], [12.26, 10.5, 0.23], [7.55, 12.33, 9.46], [1.51, 0.9, 12.26], [9.83, 2.7, 4.4], [6.25, 4.11, 0.28], [9.07, 10.49, 2.61], [2.85, 0.66, 9.91], [10.63, 11.7, 7.75], [7.82, 10.16, 13.58], [12.48, 2.54, 11.97], [3.23, 2.87, 6.39], [6.73, 0.78, 10.55], [13.05, 8.34, 11.56], [7.77, 8.93, 8.64], [13.92, 1.38, 5.34], [9.14, 4.62, 7.31], [5.72, 7.37, 8.86], [2.94, 8.13, 11.02]], "Se": [[14.24, 13.65, 11.24], [1.26, 11.49, 6.69], [8.01, 1.11, 4.9], [0.09, 5.59, 0.39], [12.13, 1.28, 13.91], [1.59, 6.08, 11.08], [3.96, 5.98, 5.38], [0.34, 2.89, 11.36], [11.78, 4.86, 12.21], [8.28, 1.77, 12.06], [3.37, 12.74, 9.36], [12.4, 8.58, 1.65], [5.18, 5.98, 10.73], [6.54, 12.91, 11.6], [12.44, 11.6, 3.94], [3.02, 12.22, 13.14], [10.55, 2.84, 6.69], [1.83, 0.91, 7.41], [3.47, 8.29, 8.46], [2.97, 11.39, 2.54], [0.82, 14.1, 3.98], [4.9, 2.1, 10.08], [4.8, 0.59, 13.63], [2.77, 4.28, 8.47], [9.76, 11.53, 9.95], [8.11, 8.7, 11.42], [1.44, 8.76, 13.98], [8.15, 0.9, 1.24], [14.14, 11.94, 0.2], [4.42, 9.39, 5.1], [1.29, 7.87, 3.52], [11.75, 7.64, 9.68], [4.52, 13.24, 5.71], [6.2, 10.81, 8.33], [11.44, 9.79, 12.51], [9.09, 11.44, 5.96], [6.94, 4.0, 6.63], [7.69, 0.07, 8.48], [12.39, 10.11, 7.56], [9.29, 4.68, 9.66]], "Te": [[5.56, 8.14, 1.87], [10.37, 12.16, 0.97], [6.94, 12.13, 2.67], [0.31, 7.38, 6.85], [5.16, 9.07, 13.71], [11.17, 1.09, 10.31], [6.71, 4.32, 2.85], [9.87, 6.95, 6.37], [0.94, 1.44, 0.53], [1.08, 3.68, 4.76], [13.47, 3.93, 8.56], [11.93, 1.35, 3.34], [8.03, 5.57, 13.51], [7.39, 8.04, 5.61], [3.74, 4.47, 14.38], [12.04, 13.9, 7.04], [0.58, 9.93, 10.54], [10.56, 4.43, 1.04], [4.22, 1.09, 3.08], [12.31, 5.66, 3.96], [8.74, 8.39, 1.08]]}}, "density": {"method": "The volume that VASP's r²SCAN+rVV10 gave after the learned potential's quench.", "known_error": "It was about 4% under the measured density in 32 chalcogenide glasses and films.", "g_per_cm3": 4.83}, "thermal_conductivity": {"method": "Calculated by the harmonic theory of Allen and Feldman, in r²SCAN+rVV10 without spin, by our plane-wave PAW DFT code. That relaxed the cell's atoms again at its volume, to 0.003 eV/Å, and found its force constants by perturbation theory, at 300 eV and Γ. They were interpolated to 4×4×4 wavevectors. The long-ranged forces of the Born charges are left out in this cell, where the filled and empty levels at that k-point, which may be a defect's, lie within 0.5 eV, and the levels there are smeared by 0.05 eV. A mode's diffusivity sums its couplings to the others by the heat flux, and we gave that sum's delta function a Gaussian's standard deviation of 0.38 meV, which is four spacings of the lower half of the modes. The modes have Bose–Einstein statistics, and the structure is frozen at every temperature. Anharmonicity, the long free paths of sound waves, any electrons' heat and a film's interfaces are left out.", "known_error": "It usually reads low, and it failed its check on changes. For about 35 chalcogenide glasses and films at room temperature, it gave a median of about 0.75 of the measured value, and 0.6 to 1.15 for eight in ten. Most bulk selenides read about 0.7, as did Ge₂Sb₂Te₅, the best-measured film, while one laboratory's films and two Te-rich glasses mostly read high. It followed the changes among bulk Ge–Ga–Se glasses, but among like tellurides it did worse than assuming none. Other temperatures are unchecked, and many such glasses soften or crystallise below 600 K.", "at_300_k_w_per_m_k": 0.15, "along_x_y_and_z_at_300_k_w_per_m_k": [0.167, 0.134, 0.149], "by_temperature_w_per_m_k": {"100 K": 0.138, "150 K": 0.145, "200 K": 0.148, "250 K": 0.149, "300 K": 0.15, "400 K": 0.151, "500 K": 0.151, "600 K": 0.151}}, "run_times": ["r²SCAN+rVV10 relaxation, perturbation theory and Allen–Feldman sums in our DFT code (100 atoms): 1,204 s on 16 vCPUs (AMD EPYC)."]}